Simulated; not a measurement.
{"property": "adsorption energy", "adsorbate": "GaMe3", "adsorbate_name": "trimethylgallium", "adsorbate_formula": "C3H9Ga", "surface": "α-quartz SiO₂(0001) with 9.7 geminal silanols per nm²", "series": ["Adsorption of compounds of Ga on α-quartz SiO₂(0001) with 9.7 geminal silanols per nm², changing the ligands", "Adsorption of the compounds MMe3 on α-quartz SiO₂(0001) with 9.7 geminal silanols per nm², changing the central atom M", "Adsorption of GaMe3 on hydroxylated SiO₂, changing its form and face", "Adsorption of GaMe3 on α-quartz SiO₂(0001), changing how the surface is ended"], "definition": "The energy of the slab with one adsorbate, less those of the relaxed clean slab and the free adsorbate, so that a negative one means binding. It has no zero-point, thermal or spin–orbit term.", "method": "Plane-wave PAW DFT, with a dipole correction and Gaussian smearing of 0.01 eV, extrapolated to none. r²SCAN+rVV10 relaxed the slabs at a cutoff of 570 eV with the Γ point. rev-vdW-DF2, RPBE-D3, HSE06-D3 and ωB97M-V are self-consistent single points on those structures, at 510 eV (570 for ωB97M-V). D3 is the dftd3 library's, with zero damping for RPBE and Becke–Johnson damping for HSE06. The free adsorbate is in a box, at Γ, relaxed from a conformer that the learned potential OrbMol chose. The DFT code's cutoffs are the middle of a smooth edge, and its single points have its search for lower electronic states. The slab's runs have no spin, and that with the adsorbate was tested for a magnetic state.", "slab": "The slab was cut from the bulk crystal, with five planes of Si. Its lowest layers are held at the bulk's places, and their cut bonds are capped with OH. Its top was annealed with the learned potential PET-MAD-S 1.6, and r²SCAN+rVV10 then chose among several forms. Its cell has 35 Si, 84 O and 28 H, and one adsorbate on one side, which is 0.70 per nm².", "search": "The learned potential PET-MAD with D3 and another learned potential proposed poses from 240 starts and 48 further moves. DFT took a few steps in 10 trials, and went on to relax 4. The search was for the whole molecule, and didn't look for its reactions, whose products may lie much lower. Starts were put in contact, so a barrier may lie between the gas and a structure here.", "known_errors": "Against 14 measured energies of small molecules on hydroxylated silica, r²SCAN+rVV10 failed our check. It missed them by 0.51 eV on average (95% of their mean), mostly binding too strongly, and changes between like cases by 0.30 eV (326%). The other methods' errors in the energies were 83% in rev-vdW-DF2, 78% in RPBE-D3, 101% in HSE06-D3 and 93% in ωB97M-V. All but one of those cases set a powder against the best site of a small patch of glass, which has deep hollows and strained Si. They leave out additions across a Si–O bond, by a rule made after the first results. On quartz, the one crystal, r²SCAN+rVV10's error was 5%. None of those adsorbates had Ga. In 76 adsorptions of molecules on silicon and, less often, its oxide and nitride, mostly weak ones, the mean differences from our values corrected to CCSD(T) were 8% (0.05 eV) for r²SCAN+rVV10, 10% for rev-vdW-DF2, 12% for ωB97M-V, 15% for RPBE-D3 and 17% for HSE06-D3. In 70 random cases, two searches that were at least as thorough as this one differed by over 0.05 eV in five (by up to 1.2 eV, or about 50%), and in a sixth only one of them found a minimum with the molecule whole. So a lower structure is missed in a few per cent or more. In 25 cases, 1.3 to 2 times the area moved the energy by 0.02 eV on average (1%), and 0.19 at most. In 27 cases on nine crystalline faces, a slab half as thick again moved it by 0.01 eV on average (1%) and 0.08 at most, but on rutile TiO₂(110) the thickness moved it by up to 0.3 eV (12%).", "adsorption_energy_eV": {"r²SCAN+rVV10": -0.73, "rev-vdW-DF2": -0.52, "RPBE-D3": -0.43, "HSE06-D3": -0.67, "ωB97M-V": -0.68}, "agreement": "The 5 functionals agree on the sign. They span 0.30 eV, or 41% of r²SCAN+rVV10's value.", "log10_of_the_desorption_rate_per_s": {"about": "Only an estimate, which takes the binding energy for the barrier. Its prefactor of 1e16 per second is assumed, and could be off by two or three powers of ten. Each 0.1 eV of error in the energy is about another, and r²SCAN+rVV10 mostly binds too strongly, so the true rate is probably higher, and may lie outside the range. A reaction may come first.", "150 °C": {"r²SCAN+rVV10": 7, "range_over_the_functionals": [7, 11]}, "300 °C": {"r²SCAN+rVV10": 10, "range_over_the_functionals": [10, 12]}}, "in_r²SCAN+rVV10": {"geometry": {"about": "A bond here is a distance within 0.4 Å of the sum of two covalent radii, or 0.3 Å with H.", "binding": "Its Ga is bonded to 1 O of the surface.", "bonds_to_the_surface": {"adsorbate Ga (which had bonds to 3 C) to surface O (which had bonds to 1 H and 1 Si)": {"ang": [2.23], "bond_index_ICOBI": [0.26]}}, "height_of_its_lowest_C_over_the_outermost_O_ang": 2.06, "its_most_changed_bonds_free_and_adsorbed_ang": {"Ga–C": [[1.96, 1.999], [1.96, 1.982], [1.96, 1.962]]}, "angles_free_and_adsorbed_deg": {"at its bonded Ga": [[119.9, 120.0, 120.1], [117.3, 118.2, 120.5]]}, "largest_move_in_the_slab_but_for_H_ang": {"O": 0.36}, "shortest_distance_to_its_periodic_images_ang": 8.16}, "parts_of_the_energy_eV": {"straining_the_slab": 0.23, "straining_the_adsorbate": 0.13, "joining_the_two_in_those_shapes": -1.09}, "rVV10's_term_within_the_whole_eV": -0.33, "bader_charges_e": {"net_on_the_adsorbate's_atoms": -0.01, "at_its_closest_bonds_before_and_after": {"adsorbate Ga (which had bonds to 3 C)": [1.31, 1.37], "surface O (which had bonds to 1 H and 1 Si)": [-1.5, -1.5]}}, "dipole_of_the_free_adsorbate_debye": 0.0, "shift_of_the_vacuum_level_on_adsorption_eV": 0.1, "other_relaxed_structures": [{"binding": "Its Ga is bonded to 1 O of the surface.", "closest_bonds": ["adsorbate Ga (which had bonds to 3 C) to surface O (which had bonds to 1 H and 1 Si), 2.26 Å"], "energy_from_the_same_zero_eV": -0.7}], "structure": {"about": "In Å, from the slab's nearest atom, with z along the outward normal.", "cell_ang": [[12.878, 0.0, 0.0], [-6.439, 11.153, 0.0], [0.0, 0.0, 30.0]], "adsorbate": ["Ga -2.33 -0.12 1.26", "C -1.70 1.76 1.25", "H -2.47 2.43 1.61", "H -1.40 2.10 0.26", "H -0.82 1.88 1.90", "C -0.97 -1.58 1.21", "H -0.78 -1.96 0.20", "H -1.37 -2.42 1.78", "H 0.00 -1.32 1.66", "C -4.11 -0.57 1.96", "H -4.10 -0.57 3.06", "H -4.86 0.16 1.65", "H -4.43 -1.56 1.64"], "nearest_atoms_of_the_slab": ["H 0.00 0.00 0.00", "O -2.89 -0.26 -0.89", "H 0.81 2.09 -0.76", "O -2.09 1.83 -2.22", "O -1.15 -2.88 -2.22", "H -3.21 -1.19 -0.98", "H 1.67 -2.74 -0.84", "O 0.64 0.38 -0.62", "H -4.33 -3.10 -0.80", "O -3.38 -2.86 -0.81", "H -5.26 1.80 -0.76", "H -1.48 4.88 -0.68", "O 1.18 2.97 -0.99", "Si -3.41 1.03 -1.74", "H 0.35 -4.64 -0.71", "O -4.31 2.01 -0.80", "H -3.90 3.69 -0.83", "O 2.09 -1.88 -1.03", "Si -2.41 -3.78 -1.75", "Si 1.38 -0.60 -1.70", "O -0.53 5.09 -0.71", "O 1.30 -4.45 -0.73", "Si 0.39 4.18 -1.71", "O -1.69 -5.02 -0.99", "O -3.48 4.55 -1.01", "O 0.35 -0.92 -2.92", "H -7.58 0.49 -0.83", "Si -0.68 -2.01 -3.50"]}}, "orbital_levels_from_the_vacuum_eV": {"about": "A thin slab's edges differ from a thick crystal's, and may be those of either face. An empty level within 1.2 eV of the vacuum is left out.", "r²SCAN+rVV10": {"clean_slab_over_the_whole_zone": {"highest_filled": -8.37, "lowest_empty": -1.91}, "free_adsorbate": {"highest_filled": -6.41}, "with_the_adsorbate_on_the_mesh": {"highest_filled": -6.41, "lowest_empty": -1.98, "shares_of_those_on_the_adsorbate": [0.97, 0.02]}}, "HSE06": {"clean_slab_over_the_whole_zone": {"highest_filled": -9.29, "lowest_empty": -1.64}, "free_adsorbate": {"highest_filled": -7.02}, "with_the_adsorbate_on_the_mesh": {"highest_filled": -6.98, "lowest_empty": -1.72, "shares_of_those_on_the_adsorbate": [0.97, 0.02]}}}, "runs_below": "They are those on the slab with its adsorbate, and any that ran out of memory. The references' had like inputs, and are left out with their warnings. The first steps were stopped after six on purpose, which the DFT code can call a failure.", "run_times": ["relaxations with a learned potential, and not DFT (160 atoms): 41 s on one shared H100.", "search for poses with the learned potential PET-MAD-S 1.6.0 and D3 (160 atoms): 3,367 s on 16 vCPUs (AMD EPYC).", "r²SCAN+rVV10 first steps from several poses in the DFT code, 3 runs (160 atoms): 237 to 594 s each on 8 vCPUs (AMD EPYC, Intel Xeon).", "r²SCAN+rVV10 relaxation, 4 runs (160 atoms): 75 to 475 s each on 8 vCPUs (AMD EPYC).", "r²SCAN+rVV10 single point, 2 runs (160 atoms): 156 to 249 s each on 8 vCPUs (AMD EPYC).", "rev-vdW-DF2 and RPBE single points (160 atoms): 53 s on 8 vCPUs (AMD EPYC).", "HSE06 single point (160 atoms): 15 s on one H200.", "ωB97M-V single point (160 atoms): 25 s on one H100."]}